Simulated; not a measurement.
{"formula": "Np(PO4)Cl", "space_group": "C2/m", "property": "Mössbauer parameters", "of": {"nucleus": "237Np"}, "method": {"name": "r²SCAN", "program": "dft", "known_error": "In our tests its isomer shifts missed 6 measured ones by 6 mm/s on average, of a range of 92."}, "notes": ["The parameters are for atoms at rest. They are calculated with harder PAW data than usual. Velocities are for the γ ray of 59.54 keV. They are calculated without the U, on the structure and in the magnetic order that r²SCAN+U gave. The coupling is eQVzz, for the ground level's tabulated quadrupole moment Q of +3886 mb (Stone, IAEA, INDC(NDS)-0833, 2021).", "The isomer shift is against NpAl₂, from the density at the nucleus by a straight line that is fitted to the measured shifts of 6 sites. So few sites, of which only one is in a metal, make the known error itself unsure. The one of Np(VI) was missed by 16 mm/s when it was left out of the fit. We haven't compared this nucleus's calculated couplings with measured ones.", "Spin–orbit coupling is left out, which can move the gradients at and beside Np. In our tests it moved some heavy elements' by next to nothing, and Bi's in Bi₂Se₃ by over half.", "The gradients are those of the magnetic state, whose order, uneven filling of the orbitals or slight distortion can give a site a gradient or an asymmetry that the structure's symmetry forbids.", "The remaining notes are on the crystal's structure and ground state.", "The ground state's moments on neptunium are the spins alone, without the orbital moments that spin–orbit coupling brings. The real moments on neptunium, and their order, may be quite different, or they may vanish.", "r²SCAN+U can choose the wrong magnetic order, or give one to a crystal that really has none."], "caution": "The crystal's structure or ground state is in some doubt; see the notes after the results.", "structure": {"cell": {"a": 9.715, "b": 6.899, "c": 6.486, "beta": 104.1}, "sites": [["Np", "4i", 0.2361, 0, 0.1523], ["P", "4i", 0.3649, 0, 0.7372], ["O", "4i", 0.2882, 0, 0.5027], ["O", "4i", 0.4757, 0, 0.2329], ["O", "8j", 0.1855, 0.3253, 0.1468], ["Cl", "4i", 0.0215, 0, 0.7616]], "relaxed_in": "r²SCAN+U (U = 1 eV on Np)", "starting_structure": "a calculated one from the Alexandria database"}, "values": {"sites": {"Np": {"isomer_shift_mm_per_s": -4, "quadrupole_coupling_mm_per_s": null}}}, "ground_state": {"method": "r²SCAN+U", "program": "dft", "energy_above_hull_meV_per_atom": 0, "magnetic_order": "antiferromagnetic"}, "notes_on_the_results": {"notes": ["At Np the calculation gives a quadrupole coupling eQVzz of +16.16 mm/s, from Vzz = +8.26 at 43° to its shortest bond (to O) and η = 0.51, with Vzz in 10²¹ V/m².", "No quadrupole coupling is given as a value, since the f shell may be partly filled, and this calculation can't be relied on for which of its orbitals are filled.", "No hyperfine field is given, since at Np it usually comes mostly from the 5f electrons' orbital moment, which needs spin–orbit coupling.", "The remaining notes are on the crystal's structure and ground state.", "The electrons with a U may settle in several states, and this is the lowest that a search found in this cell."]}, "run_times": {"this_property": ["r²SCAN single point, 2 runs (28 atoms, spin-polarised): 24 s (24 k-points) and 71 s (100 k-points) on 16 vCPUs (Intel Xeon).", "r²SCAN single point with electric field gradients (28 atoms, 100 k-points, spin-polarised, 800 eV cutoff): 1.7 min on 16 vCPUs (AMD EPYC).", "Together these used 53 vCPU-minutes."]}}